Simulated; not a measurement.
{"formula": "Mg3BiN", "space_group": "Pm-3m", "property": "doping limits", "method": {"name": "r²SCAN supercells of the charged native defects, at one k-point, corrected for their size, and set against HSE06's band edges", "program": "VASP 6.6.1, with our DFT code for the band edges and the permittivity, and pydefect 0.10.1 for the correction", "known_error": "Where two crystals' limits differed by 0.75 eV or more, the one with the lower value had reached the higher measured carrier density in 26 of 26 p-type pairs, mostly against three oxides, and 36 of 47 n-type ones, and in wide gaps the limits can be too hopeful by 0.7 eV or more."}, "notes": ["The limits are from vacancies of Mg, Bi and N; interstitial Mg, Bi and N; the antisites N on Mg, Bi on Mg, Mg on N and Mg on Bi. Net charges are in brackets, with any spin. With its electrons paired, each is taken at its usual charges, or, if it has none, at growing charges of both signs, up to one that is too great for it, and beyond 4 only as far as its ions' full charges lead. Unpaired electrons are tried where one of those states has a level for them. A listed state needn't be the defect's stable one anywhere in the gap, and at a high charge may include carriers that the host traps beside it. The supercell has 50 atoms, and its images lie 9.8 Å apart. There, at one mean-value k-point, away from Γ, VASP relaxed 119 defect structures with PBEsol, and then, with r²SCAN, each defect's best at each charge that it held. A relaxation stops, often at its first step in the second functional, once it is predicted to gain under 4 meV more in the first or 8 meV in the second, and that gain is counted. One that runs out of steps may have up to 50 meV left. The size correction (after Kumagai and Oba) uses a static permittivity of 27.", "A limit is the Fermi level at which the first of these native defects costs nothing, and says nothing of whether a dopant dissolves or is shallow.", "The remaining notes are on the crystal's structure and ground state.", "Without spin–orbit coupling, the gap in r²SCAN of a compound of Pb, Bi or Po can be far wider than the real one, as it is in PbTe and Bi₂Te₃.", "With spin–orbit coupling a gap in r²SCAN is usually too narrow, so it needn't be nearer the real one than the gap without."], "values": {"host_band_gap_eV": 1.26, "p_type_limit_above_valence_band_eV": -0.07, "n_type_limit_below_conduction_band_eV": -0.33, "growth_for_these_limits": "the best for each doping"}, "structure": {"cell": {"a": 4.396}, "sites": [["Mg", "3c", 0, 0.5, 0.5], ["Bi", "1a", 0, 0, 0], ["N", "1b", 0.5, 0.5, 0.5]], "relaxed_in": "r²SCAN", "starting_structure": "a calculated one from the Open Quantum Materials Database"}, "ground_state": {"method": "r²SCAN", "program": "our DFT code", "energy_above_hull_meV_per_atom": 0, "magnetic_order": "none"}, "notes_on_the_results": {"notes": ["Aligned by the mean electrostatic potential, HSE06's valence-band top lies 0.27 eV below r²SCAN's, and its conduction-band bottom 0.08 eV below r²SCAN's, whose gap is 1.07 eV with the supercell's settings. These values leave out spin–orbit coupling, which narrows the ground state's gap by 0.41 eV. The chemical potentials are bounded by the crystal's competing phases, calculated in our DFT code with r²SCAN at 0 K, and by N₂ at 1000 K and 1 bar, with free energies from CODATA and the NIST-JANAF tables. Any lower form of its own formula is ignored.", "p-type limit: −0.07 eV, counted from the valence-band top into the gap, and so inside the band. Only with the Fermi level there would the N vacancy (2+, spin 1/2) cost nothing. By HSE06's edges that is too near the edge to tell whether p-type doping is hindered. This is in the growth that favours p-type doping most, with chemical potentials, counted from the elements at 0 K, of −0.58 eV for Mg, 0.00 eV for Bi and −1.43 eV for N, in equilibrium with elemental Bi and solid Mg₃N₂ from the Materials Project.", "In that growth, with the Fermi level at the valence-band top, the formation energies, in the order in which the donors would pin it, are 0.14 eV for the N vacancy (2+, spin 1/2), 0.25 eV for the N vacancy (+), 1.01 eV for the Bi vacancy (3+), 1.04 eV for the N vacancy (3+), 1.04 eV for the Bi vacancy (2+, spin 1/2), 2.28 eV for Mg on Bi (3+), 2.49 eV for Mg on Bi (2+, spin 1/2), 3.95 eV for interstitial N (3+), 4.07 eV for Mg on N (3+), 1.46 eV for the Bi vacancy (+), 3.57 eV for interstitial Mg (2+), 5.96 eV for interstitial Bi (3+), 2.35 eV for Bi on Mg (+), 4.79 eV for Mg on N (2+, spin 1/2), 2.95 eV for interstitial N (+), 2.98 eV for Mg on Bi (+, spin 1), 6.71 eV for interstitial Bi (2+, spin 1/2), 4.88 eV for N on Mg (+), 5.82 eV for Mg on N (+, spin 1) and 6.57 eV for interstitial Bi (+). Where a defect costs more at a greater charge, by these energies it never takes that charge with the Fermi level in the gap. Around the N vacancy (2+, spin 1/2), its 6 nearest Mg (at first 2.20 Å away) move about 0.2 Å outwards.", "n-type limit: −0.33 eV, counted from the conduction-band bottom into the gap, and so inside the band. Only with the Fermi level there would the Mg vacancy (2−) cost nothing. This is in the growth that favours n-type doping most, with chemical potentials, counted from the elements at 0 K, of 0.00 eV for Mg, −0.81 eV for Bi and −2.37 eV for N, in equilibrium with elemental Mg and solid Mg₃Bi₂ from the Materials Project.", "In that growth, with the Fermi level at the conduction-band bottom, the formation energies, in the order in which the acceptors would pin it, are 0.66 eV for the Mg vacancy (2−), 2.33 eV for Mg on Bi (3−), 2.11 eV for Mg on Bi (2−, spin 1/2), 4.47 eV for N on Mg (4−, spin 1/2), 4.89 eV for the Bi vacancy (4−, spin 1/2), 3.99 eV for the Bi vacancy (3−, spin 1), 3.21 eV for the Bi vacancy (2−, spin 3/2), 3.53 eV for interstitial N (2−, spin 1/2), 5.47 eV for N on Mg (3−), 5.92 eV for interstitial N (3−), 2.07 eV for Mg on Bi (−, spin 1), 4.78 eV for N on Mg (2−, spin 1/2), 2.60 eV for the Bi vacancy (−, spin 1), 2.87 eV for interstitial N (−), 5.19 eV for N on Mg (−, spin 1) and 7.96 eV for interstitial Bi (−). Where a defect costs more at a greater charge, by these energies it never takes that charge with the Fermi level in the gap. Around the Mg vacancy (2−), its 2 nearest N (at first 2.20 Å away) move about 0.25 Å outwards.", "Interstitial N (2+), N on Mg (3+), N on Mg (2+), Bi on Mg (3+), Bi on Mg (2+), Mg on N (5+), Mg on N (4+), Mg on Bi (5+) and Mg on Bi (4+) are left out, since each doesn't hold that charge here, and takes electrons from the valence band or from distant atoms. The N vacancy (3−), the N vacancy (−), the N vacancy (2−), interstitial Bi (3−), interstitial Bi (2−), N on Mg (5−) and Mg on N (−) are left out, since each doesn't hold that charge here, and gives electrons to the conduction band or to distant atoms. Whether a defect holds a charge was tested only in PBEsol or r²SCAN, so a state that is left out might be held with the Fermi level between r²SCAN's band edge and HSE06's. The p-type limit lies beyond r²SCAN's own band edge, so such a state could pin the Fermi level sooner. A hole or an electron in a wide orbital that is made of a band's own states is taken to move with that band's edge from r²SCAN to HSE06. The formation energies above include that change, which is 0.55 eV for the N vacancy (3+), −0.08 eV for the Bi vacancy (3−, spin 1), −0.24 eV for the Bi vacancy (4−, spin 1/2), −0.16 eV for interstitial N (3−) and −0.08 eV for N on Mg (4−, spin 1/2)."]}, "run_times": {"this_property": ["Our DFT code, r²SCAN single point (5 atoms, 108 k-points): 5 s on 4 vCPUs (AMD EPYC).", "Our DFT code, HSE06 single point with band energies (5 atoms, 256 k-points, bands at 3 k-points): 24 s on 16 vCPUs (Intel Xeon).", "Our DFT code, r²SCAN single point with band energies (5 atoms, 256 k-points, bands at 4 k-points): 8 s on 4 vCPUs (Intel Xeon).", "Our DFT code, r²SCAN DFPT Γ-point phonons, permittivity and Born charges with their ground state (5 atoms, 256 k-points, 2,048-point k-mesh for the density and further k-points of its own for the field's response): 2.0 min on 4 vCPUs (Intel Xeon).", "pydefect, finite-size charge corrections, 162 runs: 2 to 3 s each on 4 vCPUs, summing to 5.5 min.", "Its runs, timed or not, include those on the perfect crystal, and any on an element, but not those behind its hull of competing phases."]}}